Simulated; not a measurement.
{"formula": "Sr2BiAlTe5", "space_group": "Cmc2_1", "property": "effective masses", "method": {"name": "r²SCAN+rVV10 without spin–orbit coupling or phonons, as the bare bands' conductivity masses, averaged over each edge's carriers at 300 K", "program": "The DFT code and BoltzTraP2 26.3.1", "known_error": "Without spin–orbit coupling, masses in compounds of Tl, Pb, Bi, Po or At can be far off, and in our tests on two lead chalcogenides were about four times the measured ones or more."}, "notes": ["A carrier's mass is the harmonic mean over directions.", "The distance to the next band is the least at one k-point, among the states within 0.1 eV of the edge.", "Spin–orbit coupling on its heavy atoms can change the masses markedly.", "Coordinates of k are in the reciprocal axes of the conventional cell.", "The remaining notes are on the crystal's structure and ground state.", "Without spin–orbit coupling, the gap in r²SCAN+rVV10 of a compound of Pb, Bi or Po can be far wider than the real one, as it is in PbTe and Bi₂Te₃.", "With spin–orbit coupling a gap in r²SCAN+rVV10 is usually too narrow, so it needn't be nearer the real one than the gap without."], "caution": "Some of these results are doubtful; see the notes after them.", "values": {"electron_mass_mₑ": 0.34, "electron_masses_by_direction_mₑ": {"along a": 0.15, "along c": 0.62, "along b": 1.4}, "electron_density_of_states_mass_mₑ": 0.46, "effective_density_of_conduction_states_at_300_K_per_cm3": 7.7e+18, "conduction_bottom_at": "Γ", "distance_to_the_next_conduction_band_eV": 0.17, "hole_mass_mₑ": 0.63, "hole_masses_by_direction_mₑ": {"along a": 0.41, "along c": 0.48, "along b": 5.2}, "hole_density_of_states_mass_mₑ": 1.5, "effective_density_of_valence_states_at_300_K_per_cm3": 4.5e+19, "valence_top_at": "near k = (0.2, 1, 0)", "distance_to_the_next_valence_band_eV": 0.09}, "structure": {"cell": {"a": 4.393, "b": 19.817, "c": 13.879}, "sites": [["Sr", "4a", 0, 0.1132, 0], ["Sr", "4a", 0, 0.1248, 0.356], ["Bi", "4a", 0, 0.2058, 0.6531], ["Al", "4a", 0, 0.4417, 0.2587], ["Te", "4a", 0, 0.0371, 0.6514], ["Te", "4a", 0, 0.2856, 0.9996], ["Te", "4a", 0, 0.3151, 0.3192], ["Te", "4a", 0, 0.3555, 0.6765], ["Te", "4a", 0, 0.4943, 0.9198]], "relaxed_in": "r²SCAN+rVV10", "starting_structure": "a calculated one from the Alexandria database"}, "ground_state": {"method": "r²SCAN+rVV10", "program": "dft", "energy_above_hull_meV_per_atom": 17, "magnetic_order": "none"}, "notes_on_the_results": {"notes": ["With spin–orbit coupling the conduction bottom is at a point near k = (0.01, 0.99, 0.04), so the electrons' masses may differ from these."]}, "run_times": {"this_property": ["r²SCAN+rVV10 single point with band energies, 6 runs (18 atoms, 20 k-points): from 20 s (bands at 28 k-points) to 2.5 min (bands at 320 k-points) on 16 vCPUs (AMD EPYC), summing to 9.6 min.", "r²SCAN+rVV10 single point with band energies (18 atoms, 20 k-points, bands at 1 k-point): 22 s on 4 vCPUs (AMD EPYC).", "BoltzTraP2, band interpolation and Boltzmann transport (18 atoms, 8 bands, 664 irreducible k-points): 18 s on 4 vCPUs (Intel Xeon).", "Together these used 2.6 vCPU-hours."]}}